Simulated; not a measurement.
{"formula": "ScMg", "space_group": "Pm-3m", "property": "surface energy and work function", "of": {"face": "(1 1 0)", "termination": "ScMg, with ScMg at 2.53 Å beneath it as cut"}, "method": {"name": "r²SCAN on a slab", "program": "dft", "known_error": "In our r²SCAN tests on four faces of Fe and Ni, work functions were 0.25 to 1.0 eV too low, and Fe's mean surface energy matched measurement; other magnets' are untested."}, "notes": ["The slab was started in the crystal's magnetic order, and no other was tried at the face.", "The surface stress is rough: in our test on one face of a metal, it went from 0.8 to 1.9 N/m with the mesh and the thickness.", "The cut breaks 21.8 Sc–Mg (3.12 Å), 10.9 Mg–Mg (3.58 Å) and 10.9 Sc–Sc (3.58 Å) bonds per nm², for the two new faces together.", "The slab is bare and stoichiometric. A learned potential (PET-OMat) chose its cut and starting positions, from which r²SCAN relaxed it. A reconstruction may have been missed, and no other thickness was tried."], "caution": "The crystal's structure or ground state is in some doubt; see the notes after the results.", "values": {"surface_energy_J_per_m2": 1.18, "work_function_eV": 3.86, "tensile_surface_stress_averaged_over_directions_N_per_m": 0.4, "outer_atoms_move_out_from_slab_middle_A": {"Sc": -0.19, "Mg": 0.1}}, "structure": {"cell": {"a": 3.598}, "sites": [["Sc", "1a", 0, 0, 0], ["Mg", "1b", 0.5, 0.5, 0.5]], "relaxed_in": "r²SCAN", "starting_structure": "a calculated one from the Materials Project", "slab": {"atoms": 20, "thickness_A": 12.7, "surface_cell": {"a": 5.07, "b": 7.26, "gamma": 90.0}}}, "ground_state": {"method": "r²SCAN", "program": "dft", "energy_above_hull_meV_per_atom": 0, "magnetic_order": "antiferromagnetic", "kind_of_order_is_decided_in_this_method": false}, "notes_on_the_results": {"notes": ["The remaining notes are on the crystal's structure and ground state.", "The magnetic order is undecided, since the lowest states are too close to rank with confidence. DFT often gives a metal weak moments that the real one lacks, so this one's may not be real.", "In its magnetic order, a distortion strains the crystal by up to 0.8%, which is averaged out in the structure that is given."]}, "run_times": {"this_property": ["The learned potential PET-OMat, first guess at the structure, which DFT may not use (4 atoms): 11 s on 4 vCPUs (AMD EPYC).", "The learned potential PET-OMat, screening and relaxations of candidate slabs, 3 runs (at most 96 atoms): from 20 s (1 face) to 38 s (7 faces) on 16 vCPUs (AMD EPYC), summing to 83 s.", "r²SCAN relaxation in a fixed cell (8 atoms, 121 k-points, spin-polarised, cell with vacuum, 3 steps): 25 s on 4 vCPUs (AMD EPYC 9R45).", "r²SCAN relaxation in a fixed cell, 4 runs (20 atoms, 40 k-points, spin-polarised, cell with vacuum): from 30 s (3 steps) to 1.8 min (4 steps) on 16 vCPUs, summing to 4.7 min.", "r²SCAN single point, 4 runs (spin-polarised): from 29 s (4 atoms, 2,304 k-points) to 95 s (4 atoms, 2,464 k-points) on 4 vCPUs, summing to 3.3 min.", "r²SCAN single point (20 atoms, 88 k-points, spin-polarised, cell with vacuum): 4 s on one H100 GPU.", "r²SCAN single point, 3 runs (20 atoms, 77 k-points, spin-polarised, cell with vacuum): 1.7 to 3.6 min each on 16 vCPUs (AMD EPYC), summing to 7.6 min.", "Together these used 3.9 vCPU-hours and 4 s of an H100.", "These runs were for 5 cuts of its faces together."]}}